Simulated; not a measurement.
{"formula": "Mg3AuAl3Si2", "space_group": "P-62m", "property": "relaxed structure and formation energy", "method": {"name": "r²SCAN", "program": "our DFT code", "known_error": "On alloys and other crystals with few anions or none in our tests, it missed measured formation enthalpies by 0.05 eV per atom and volumes by 1.5% on average. Its competing phases and elements may have used any of our builds. Put on one zero, their energies agreed within 0.13 meV per atom in nine of ten, but about one magnetic run in fifty ended in another state."}, "notes": ["A learned potential took the relaxation's first steps, and DFT finished it. No distortion of lower symmetry was looked for, except any that an order of spins or orbitals brings, so the crystal may be unstable against one.", "The values with spin–orbit coupling rest on a further run, with no atom moved. All the others leave it out. In our tests on six compounds, our DFT code and VASP differed by 0.01 eV per atom on average in the coupling's effect on the formation energy.", "The hull is built from a list of measured and predicted phases of these elements, in the same method. Most of those were relaxed by a learned potential and then loosely by DFT, which in a few left the potential's cell as it was.", "In our tests the cohesive energies of 22 transition metals missed by 0.4 eV per atom on average, and a compound carries its elements' errors in proportion.", "The states at the Fermi level are averaged over about 0.1 eV.", "The formation energy is relative to hcp Mg, fcc Au, fcc Al and diamond Si.", "Our list of phases has no other structure of this formula, so none was compared."], "values": {"formation_energy_eV_per_atom": -0.255, "energy_above_hull_meV_per_atom": 7, "cohesive_energy_eV_per_atom": 3.44, "band_gap_eV": 0.0, "states_at_fermi_level_per_eV_per_atom": 0.21, "unenhanced_sommerfeld_coefficient_mJ_per_K2_per_mol_of_atoms": 0.49, "density_g_per_cm3": 4.29, "volume_Å3_per_atom": 17.52, "magnetic_order": "none", "formation_energy_with_spin_orbit_eV_per_atom": -0.269, "band_gap_with_spin_orbit_eV": 0.0, "states_at_fermi_level_with_spin_orbit_per_eV_per_atom": 0.2, "dimensions_of_bonding": 3, "is_polar": false, "nearest_neighbours_Å": {"Al–Si": 2.54, "Au–Al": 2.64, "Mg–Au": 2.74}, "neighbours": {"Mg": "1 Au at 2.74 Å, 4 Si at 2.87 Å, 6 Al (2 at 3.04 and 4 at 3.15 Å) and 4 Mg at 3.49 Å", "Au": "6 Al at 2.64 Å and 3 Mg at 2.74 Å", "Al": "2 Si at 2.54 Å, 2 Au at 2.64 Å, 2 Al at 2.91 Å and 6 Mg (2 at 3.04 and 4 at 3.15 Å)", "Si": "3 Al at 2.54 Å and 6 Mg at 2.87 Å"}, "shortest_distances_of_other_pairs_Å": {"Si–Si": 3.85}, "lowest_mixture_of_other_formulas": [{"formula": "Mg2Si", "space_group": "Fm-3m", "share_of_atoms": 0.5, "formation_energy_eV_per_atom": -0.204, "structure_is_from": "the Materials Project"}, {"formula": "AuAl2", "space_group": "Fm-3m", "share_of_atoms": 0.333, "formation_energy_eV_per_atom": -0.483, "structure_is_from": "the Materials Project"}, {"formula": "Al", "share_of_atoms": 0.111}, {"formula": "Si", "share_of_atoms": 0.056}], "energy_above_that_mixture_meV_per_atom": 7}, "structure": {"cell": {"a": 6.676, "c": 4.085}, "sites": [["Mg", "3f", 0.411, 0, 0], ["Au", "1a", 0, 0, 0], ["Al", "3g", 0.7484, 0, 0.5], ["Si", "2d", "1/3", "2/3", 0.5]], "relaxed_in": "r²SCAN", "before_relaxation": {"source": "a calculated one from the Alexandria database", "space_group": "P-62m", "cell": {"a": 6.725, "c": 4.102}, "sites": [["Mg", "3f", 0.4114, 0, 0], ["Au", "1a", 0, 0, 0], ["Al", "3g", 0.7475, 0, 0.5], ["Si", "2d", "1/3", "2/3", 0.5]]}}, "notes_on_the_results": {"notes": ["The relaxed crystal is itself among the listed phases, one from Alexandria.", "No moments survive from a start with parallel spins.", "Its electrons could fill whole bands, but these overlap the next by at least 1.30 eV."]}, "run_times": {"relaxation_and_ground_state": ["The learned potential PET-MAD, first guess at the structure, which DFT may not use (9 atoms): 14 s on 4 vCPUs (Intel Xeon).", "Our DFT code, r²SCAN single point, 4 runs (9 atoms): from 8 s (243 k-points, light settings) to 13 s (243 k-points, spin-polarised, light settings) on 4 vCPUs (AMD EPYC), summing to 45 s.", "Our DFT code, r²SCAN relaxation (9 atoms, 324 k-points, 5 steps): 11 s on 4 vCPUs (AMD EPYC).", "Our DFT code, r²SCAN single point with band energies (9 atoms, 360 k-points, bands at 134 k-points): 19 s on 4 vCPUs (AMD EPYC).", "Our DFT code, r²SCAN single point with density of states (9 atoms, 175 k-points, 1,400-point k-mesh for the density of states): 12 s on 4 vCPUs (AMD EPYC).", "Our DFT code, r²SCAN+SOC single point with density of states (9 atoms, 175 k-points, 1,400-point k-mesh for the density of states): 18 s on 16 vCPUs (AMD EPYC).", "Together these used 12 vCPU-minutes."]}}